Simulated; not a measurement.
{"formula": "C18H6Mn3O12", "space_group": "P2_1/c", "property": "band gap", "method": {"name": "HSE06, without phonons or spin–orbit coupling", "program": "dft", "known_error": "In our tests on eight chalcogenides of divalent manganese, HSE06 missed the measured gap by 0.3 eV on average, and was about 1 eV too narrow in the one oxide."}, "notes": ["The least direct gap is taken within one spin.", "Excitations within a partly filled d shell can absorb light far below this gap.", "Coordinates of k are in the reciprocal axes of the conventional cell.", "The remaining notes are on the crystal's structure and ground state.", "r²SCAN+rVV10 can choose the wrong magnetic order, or give one to a crystal that really has none."], "caution": "The crystal's structure or ground state is in some doubt; see the notes after the results.", "values": {"band_gap_eV": 3.09, "gap_type": "indirect, but nearly direct", "valence_top_at": "zone-boundary point k = (0, 0.5, 0.5)", "conduction_bottom_at": "zone-boundary point k = (0.5, 0, 0)", "least_direct_gap_eV": 3.11, "least_direct_gap_at": "zone-boundary point k = (0.5, 0, 0)"}, "structure": {"cell": {"a": 11.298, "b": 6.475, "c": 12.737, "beta": 124.5}, "sites": [["Mn", "2a", 0, 0, 0], ["Mn", "4e", 0.0961, 0.2155, 0.2731], ["H", "4e", 0.3837, 0.6587, 0.4285], ["H", "4e", 0.3734, 0.1624, 0.0281], ["H", "4e", 0.4388, 0.619, 0.0726], ["C", "4e", 0.1386, 0.6711, 0.2201], ["C", "4e", 0.1666, 0.6201, 0.9852], ["C", "4e", 0.2736, 0.658, 0.2259], ["C", "4e", 0.2877, 0.6448, 0.1232], ["C", "4e", 0.3044, 0.1479, 0.1968], ["C", "4e", 0.3967, 0.6571, 0.3506], ["C", "4e", 0.4262, 0.638, 0.1501], ["C", "4e", 0.4524, 0.1496, 0.226], ["C", "4e", 0.4678, 0.1563, 0.125], ["O", "4e", 0.048, 0.6854, 0.6608], ["O", "4e", 0.0491, 0.7201, 0.9374], ["O", "4e", 0.12, 0.547, 0.2864], ["O", "4e", 0.1905, 0.5021, 0.9216], ["O", "4e", 0.2039, 0.1162, 0.082], ["O", "4e", 0.2878, 0.1775, 0.2857]], "relaxed_in": "r²SCAN+rVV10", "starting_structure": "a measured one from the Crystallography Open Database"}, "ground_state": {"method": "r²SCAN+rVV10", "program": "dft", "energy_above_hull_meV_per_atom": 182, "band_gap_eV": 1.42, "magnetic_order": "ferrimagnetic", "kind_of_order_is_decided_in_this_method": false}, "notes_on_the_results": {"notes": ["Both edges belong to the minority spin.", "The remaining notes are on the crystal's structure and ground state.", "The magnetic order is undecided, since the lowest states are too close to rank with confidence.", "The gap depends on the order: in r²SCAN+rVV10 and on the same k-points, another state, with opposed spins and no net moment, has a gap that is 0.07 eV wider."]}, "run_times": {"this_property": ["HSE06 single point with band energies (78 atoms, 12 k-points, bands at 7 k-points, spin-polarised): 1.8 min on 32 vCPUs (AMD EPYC)."]}}